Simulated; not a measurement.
{"formula": "AlF3", "space_group": "R-3c", "property": "point defect", "of": {"defect": "Ti on Al's site"}, "method": {"name": "HSE06 supercell at one k-point, with the atoms relaxed from where r²SCAN left them after a search in PBEsol, and corrected for its size, with r²SCAN's changes of energy in a larger supercell of 152 atoms", "program": "VASP 6.6.1, with our DFT code for the band gap and the permittivities, and pydefect 0.10.1 for the correction", "known_error": "Twenty donors' levels were 0.13 eV from measured ones on average, but the eight deeper than 0.1 eV were 0.3 off and the worst 1.2; those tests had no larger supercell and no relaxation in the hybrid."}, "notes": ["Charges from +1 to −1 were calculated, in a supercell of 64 atoms whose images lie 9.8 Å apart. There, at one mean-value k-point, away from Γ, VASP relaxed ten defect structures with PBEsol, and then, with r²SCAN, the best at each charge that the defect held. A relaxation stops, often at its first step in the second functional, once it is predicted to gain under 4 meV more in the first or 8 meV in the second, and that gain is counted. One that runs out of steps may have up to 50 meV left. The size correction (after Kumagai and Oba) uses a static permittivity of 4.7 to 4.9 by axis.", "Where Ti has a partly filled d or f shell, its levels are less sure, since its starting structures and spins are r²SCAN's, and a hybrid too can misplace such a shell.", "Each charge's spin was chosen in PBEsol, at a k-point that splits degenerate levels, so a higher one may be the true one. Only the nearest neighbours are listed, so longer bonds may be left out.", "The remaining notes are on the crystal's structure and ground state.", "The gap of a halide in r²SCAN is typically 25 to 35% too narrow, by our tests."], "caution": "Some of these results are doubtful; see the notes after them.", "values": {"host_band_gap_eV": 10.52, "stable_charges": [1, 0, -1], "transition_levels": [{"charges": "+1/0", "above_valence_band_eV": 4.8, "below_conduction_band_eV": 5.72}, {"charges": "0/-1", "above_valence_band_eV": 8.52, "below_conduction_band_eV": 2.0}], "capture_of_a_carrier": {"charge_before": 1, "captures": "electron", "zero_phonon_line_eV": 5.72, "relaxation_energy_eV": 1.64, "mean_phonon_energy_meV": 87, "huang_rhys_factor": 18.8, "classical_barrier_to_nonradiative_capture_eV": 2.53, "emission_peak_if_radiative_eV": 4.08, "emission_width_at_300_K_eV": 0.92}}, "structure": {"cell": {"a": 4.884, "c": 12.482}, "sites": [["Al", "6b", 0, 0, 0], ["F", "18e", 0.4136, 0, 0.25]], "relaxed_in": "r²SCAN", "starting_structure": "a measured one from the Crystallography Open Database"}, "ground_state": {"method": "r²SCAN", "program": "our DFT code", "energy_above_hull_meV_per_atom": 0, "magnetic_order": "none"}, "notes_on_the_results": {"notes": ["VASP then relaxed the perfect cell and three of the defect's structures in HSE06, on the same lattice. The perfect cell's atoms moved by up to 0.01 Å, which gained 0.01 eV, and the defect's structures were given the same moves beforehand. The valence-band top is the perfect cell's highest level, moved by r²SCAN's step from its k-point to the true top. The gap of 10.52 eV is HSE06's by our DFT code on r²SCAN's structure, plus the 0.01 eV by which relaxing widened it at the cell's k-point.", "With r²SCAN, VASP also relaxed the states that are stable or nearly so in a larger supercell, of 152 atoms whose images lie 12.5 Å apart, and corrected them likewise. That changed their energies by +0.05 eV at +1, −0.03 eV at 0 and −0.18 eV at −1. HSE06 wasn't run in that cell, and its energies at those charges are given the same changes. A still larger cell might move a level by up to as much again, either way.", "As the Fermi level rises through the gap, the defect's charge goes from +1 to 0, then −1. (+1/0) lies 4.80 eV above the valence-band top and 5.72 eV below the conduction-band bottom. (0/−1) lies 8.52 eV above the valence-band top and 2.00 eV below the conduction-band bottom.", "Counting from the valence-band top, the study from r²SCAN's energies, in HSE06's gap of 10.51 eV on r²SCAN's structure, has (+1/0) at 5.33 eV; (0/−1) at 8.69 eV.", "At a charge of +1, it has 6 F at 1.86 Å, where Al had 6 F at 1.80 Å. At a charge of 0, with one unpaired electron and 98% of the atoms' spin on one Ti, it has 6 F at 1.93 to 1.96 Å, where Al had 6 F at 1.80 Å. At a charge of −1, with two unpaired electrons and 98% of the atoms' spin on one Ti, it has 6 F at 2.04 Å, where Al had 6 F at 1.80 Å.", "The defect's own relaxation in HSE06 gained 0.00 eV at +1, 0.01 eV at 0 and 0.02 eV at −1.", "At a charge of +1 the defect can capture an electron from the conduction-band bottom, which frees 5.72 eV. The atoms then move, by 1.3 amu^½ Å in mass-weighted distance, and give 1.64 eV to phonons, so the emission peaks at 4.08 eV. Of that relaxation, 0.69 eV is the correction for the cell's size, mostly for the ions' polarisation beyond it. The motion and its forces are only those within the cell. By the forces that set off that motion, the phonons' mean energy is 87 meV, and so the Huang–Rhys factor is 19. That makes the band 0.89 eV wide at half its height in the cold, and 0.92 eV at 300 K. The two states' parabolas cross 2.5 eV up, which is the classical barrier to capture without light. Any error in HSE06's gap passes into these energies. Stiff modes rule the phonons' mean energy, so the Huang–Rhys factor is a lower bound. In our one test, HSE06 put the emission of C in GaN 0.6 eV too low.", "HSE06 often makes so wide a gap too narrow, by a few tenths of an eV or, in the widest, by over 2 eV, so levels may lie further from one edge or both than is given, and one just inside the true gap may be missed."]}, "run_times": {"this_property": ["Our DFT code, r²SCAN single point (8 atoms, 5×5×5 k-mesh): 4 s on 4 vCPUs (AMD EPYC).", "Our DFT code, HSE06 single point with band energies (8 atoms, 4×4×4 k-mesh, bands at 1 k-point): 8 s on 16 vCPUs (AMD EPYC).", "Our DFT code, r²SCAN single point with band energies (8 atoms, 6×6×6 k-mesh, bands at 4 k-points): 4 s on 4 vCPUs (AMD EPYC).", "Our DFT code, r²SCAN DFPT Γ-point phonons, permittivity and Born charges with their ground state (8 atoms, 5×5×5 k-mesh, 5×5×5 k-mesh for the density and further k-points of its own for the field's response): 8 s on 16 vCPUs (AMD EPYC).", "pydefect, finite-size charge corrections, 14 runs: 2 to 3 s each on 4 vCPUs, summing to 29 s.", "Its runs, timed or not, include those on the perfect crystal, and the semilocal search for the defect's structures."]}}